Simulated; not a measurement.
{"formula": "Sc2Ni2Si", "space_group": "Immm", "property": "electric field gradients and quadrupole couplings", "method": {"name": "r²SCAN", "program": "our DFT code", "known_error": "In our tests on 74 crystals, 83 quadrupole couplings of various elements lay typically 10% from the measured ones, and within 25% four times in five, though small ones can be far off."}, "notes": ["The gradients are for atoms at rest. Vzz is the tensor's principal value of largest size. A coupling is the size of eQVzz/h, for the isotope's tabulated quadrupole moment Q (Stone, IAEA, INDC(NDS)-0833, 2021).", "The gradient at Ni is less sure than the known error says. In our repeats of gradients over 0.3 × 10²¹ V/m² that passed our other checks, our DFT code's and VASP's sizes differed by over a quarter at 17 of 48 sites of Ni and 12 of 44 of Ir, against 4% of all others."], "caution": "Some of these results are doubtful; see the notes after them.", "values": {"sites": {"Sc": {"Vzz_1e21_V_per_m2": 2.22, "asymmetry": 0.9, "Vzz_axis": "along b", "isotope": "45Sc", "quadrupole_coupling_size_MHz": 11.8, "highest_NQR_line_MHz": 2.31}, "Ni": {"Vzz_1e21_V_per_m2": 5.05, "asymmetry": 0.02, "isotope": "61Ni", "quadrupole_coupling_size_MHz": 19.8, "highest_NQR_line_MHz": 9.88}, "Si": {"Vzz_1e21_V_per_m2": 2.65, "asymmetry": 0.79}}}, "structure": {"cell": {"a": 3.912, "b": 4.972, "c": 7.848}, "sites": [["Sc", "4i", 0, 0, 0.3026], ["Ni", "4g", 0, 0.2578, 0], ["Si", "2b", 0, 0.5, 0.5]], "relaxed_in": "r²SCAN", "starting_structure": "a calculated one from the Alexandria database"}, "ground_state": {"method": "r²SCAN", "program": "our DFT code", "energy_above_hull_meV_per_atom": 20, "magnetic_order": "none"}, "notes_on_the_results": {"notes": ["At Ni and Si, a coarser mesh of k-points may change the gradient by up to a quarter, or by 0.04 × 10²¹ V/m² where it is small.", "Where the asymmetry is near 1, Vzz's sign and axis say little."]}, "run_times": {"this_property": ["Our DFT code, r²SCAN single point with electric field gradients (5 atoms, 6,272 k-points): 21 s on 16 vCPUs (AMD EPYC).", "Our DFT code, r²SCAN single point with electric field gradients (5 atoms, 2,560 k-points): 27 s on 4 vCPUs (AMD EPYC).", "Together these used 7.4 vCPU-minutes."]}}